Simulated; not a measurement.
{"fragment": "CoCl", "formula": "CoCl", "covered_by": "C2H5*, 5 in the cell, or 5.5 a nm²", "face": "CoAl(110)", "about": "Part of a network of reactions for the thermal atomic layer deposition of CoAl on itself. The slab was cut from the crystal at rev-vdW-DF2's lattice (a = 2.839 Å), and is 6.2 Å thick, with its lowest 50% of atoms held and Al and Co outermost. It's the face that NiAl and RhAl have lowest in rev-vdW-DF2, and its surface energy is 5% above that of CoAl's own lowest, (210), at the middle of the film's range of chemical potentials. In rev-vdW-DF2's tests of this slab with Cl, CO and an adatom, a finer k-mesh than the energies' moved an energy of adsorption by up to 0.02 eV (0.8%), a wider cell (where the site was the same) by 0.006 eV (0.3%), and more held layers by 0.04 eV (1.9%), where the percentages are of those energies' mean size. The clean slab has no moment in rev-vdW-DF2, but r²SCAN+rVV10 has a magnetic state that is 41 meV an atom lower, which isn't used.", "method": "Plane-wave PAW DFT in our DFT code. rev-vdW-DF2 made the structures and vibrations, from starts that learned potentials proposed, and r²SCAN+rVV10, optB88-vdW and RPBE are single points on those structures. optB88-vdW is close kin to rev-vdW-DF2, so their agreement shows little. RPBE has no dispersion, so it binds large fragments too weakly, to the slab and to each other. A star marks what is adsorbed. Energies are electronic, with no zero-point energy unless they say so. PET-MAD ran with D3 dispersion. The slab is Al32Co32, with its lowest 32 atoms held, in a cell of 0.91 nm² by 22.5 Å, with a dipole correction. Its k-mesh is 2×2 shifted for structures and 3×3 shifted for energies, which are extrapolated from a Gaussian smearing of 0.2 eV. Each energy had a search for lower electronic states. rev-vdW-DF2's also tested for a magnet, and the other methods have spin only where it found one. In a bond or a structure the slab's atoms are marked (s) and the layer's (l), and z is from the slab's highest atom under the layer alone. Atoms count as bonded within 1.22 times the sum of their covalent radii plus 0.1 Å, and hollows of different stacking aren't told apart. Wavenumbers are with the slab held still, so by the reduced mass the stretch of a bond to one of its atoms is too low, by up to about half where that atom is much the lighter. The layer is held still too, so the stretch of a heavy atom's bond to one of its light atoms can be several times too low. The layer's copies are spectators, and whatever the equation names is added to them. Every structure has that same count, which stay whole on the slab but are arranged anew, and its energy is taken against the layer alone, as its own search arranged it, which needn't be the lowest way. What is added can squeeze the spectators into the rest of a small cell, which can cost more than on a wide face at this coverage. Only a metal atom that is added, bare or in a complex, may bond to spectators, and not if one of its ligands is their like. Any other bond to one counts as another species, and so as another step. Whether such a layer would form, or last at a process's temperature, isn't tested here.", "the_layer_alone_in_rev-vdW-DF2": {"copies_by_their_bonds": {"C to 1 Al and 2 Co; H to 1 Co": 3, "C to 1 Co": 1, "C to 1 Al and 1 Co": 1}}, "known_errors": ["Against 9 binding energies of H, O and small molecules on Ru, Rh and Ir, derived from measurements, the mean absolute error was 0.33 eV (29% of the mean size) in rev-vdW-DF2, 0.49 (43%) in r²SCAN+rVV10, 0.33 (29%) in optB88-vdW and 0.29 (25%) in RPBE. In rev-vdW-DF2, all of them were too strong. RPBE's error is mostly that of NH₃ and two alkanes, which it binds too weakly or not at all. In rev-vdW-DF2, 7 differences between them of over 0.2 eV (0.61 on average) were 25% off, and 100% had the right sign. So rev-vdW-DF2 missed our pass mark (0.2 eV and 25%, with differences under 50% off and 85% right in sign). Trends between faces are barely tested. No measured case had a halogen, a precursor or a large ligand, or was on Mo or a compound.", "In all 26 whole reactions that were checked against tabulated enthalpies (of metal halides, carbonyls and RuO₄), all four methods put the way from the gaseous precursor to the film too far uphill, by a mean 1.6 to 1.9 eV a molecule (47% to 57% of the mean size). Their spread doesn't show this error, and how it's shared among the steps is unknown.", "That check is of clean faces. Among spectators only two values were checked, water's binding among O on Ru and CO's barrier to burning among O on Rh (with 0.44 of a layer, against the measured 0.5), and the mean absolute error was 0.18 eV (20% of the mean size) in rev-vdW-DF2, 0.33 (37%) in r²SCAN+rVV10, 0.18 (21%) in optB88-vdW and 0.27 (30%) in RPBE. These are too few for a pass.", "A lower arrangement may exist. A fragment that is no step's reactant has seldom had such a start.", "Of 161 random states and tops on covered faces, a search twice as long from another seed found one lower by over 0.1 eV for 29 (18%), by 1.12 eV at most, and only a higher one for 25. It found one for 1 of the 2 that had none.", "In 14 random cases with no spin in the narrower cells, VASP's r²SCAN+rVV10 gave the saddles' heights over their two ends within 0.008 eV of this program's on average (1.0% of their mean size), and 0.04 eV at worst."], "search": "The learned potential PET-MAD relaxed 72 starts, and then 32 changes to the lowest. Some were set aside, as a spectator broke up (9 starts); a spectator rose out of contact with the slab (6 starts). Another learned potential relaxed the lowest again. DFT relaxed 3 of the proposed structures.", "reaction": "Co(solid) + HCl(g) → CoCl* + 0.5 H2(g)", "its_energy_eV": {"covered": {"rev-vdW-DF2": -0.35, "r²SCAN+rVV10": -0.23, "optB88-vdW": -0.39, "RPBE": 0.31, "range": "0.70 eV, 219% of their mean size (0.16 eV without RPBE)", "signs": "differ, but only by RPBE's"}, "clean": {"rev-vdW-DF2": -0.55, "optB88-vdW": -0.66, "RPBE": -0.61}}, "rise_from_the_clean_face_eV": {"rev-vdW-DF2": 0.19, "optB88-vdW": 0.27, "RPBE": 0.91, "range": "0.72 eV, 158% of their mean size (0.08 eV without RPBE)", "signs": "agree"}, "in_rev-vdW-DF2": {"bonded": "Co to 2 Al and 2 Co; Cl to 1 Co; Co to a spectator's C (×2); Co to a spectator's H", "bonded_on_the_clean_face": "Co to 2 Al and 2 Co", "bonds_to_the_slab_Å": {"Co1–Al(s)": [2.29, 2.34], "Co1–Co(s)": [2.5, 2.63], "Cl2–Co(s)": [2.36]}, "own_bonds_Å": {"Co1–Cl2": 2.18}, "bader_charge_e": -0.93, "bader_charges_e": {"Co1": -0.37, "Cl2": -0.56}, "work_function_eV": {"the_layer_alone": 3.8, "with_it": 3.65}, "moment_of_the_cell_μB": 1.76, "wavenumbers_cm-1": "115 149 181 196 261 351", "to_the_nearest_spectators_Å": ["Co1–C(l) 1.91", "Co1–C(l) 2.20", "Co1–H(l) 1.80", "Cl2–H(l) 2.54", "Cl2–H(l) 2.57"], "structure_Å": "Co1 0.00 0.00 1.64; Cl2 1.78 -1.06 2.33; Al(s) 0.80 1.36 -0.08; Al(s) -0.97 -1.17 -0.07; Co(s) -1.69 1.25 0.06; Co(s) 1.56 -1.02 -0.02; C(l) -1.23 1.34 2.22; C(l) -1.44 0.29 3.28; H(l) -0.81 -0.66 3.11; H(l) 4.29 -1.22 2.68; H(l) 1.32 -3.58 2.13"}, "notes": ["The solid metal has r²SCAN+rVV10's own change with spin, which is larger than rev-vdW-DF2's. So no energy against it is given in that method where the surface takes rev-vdW-DF2's."], "doubts": ["Some of these results are doubtful; see the notes after them."], "notes_on_the_results": {"doubts": ["CoCl* has a moment, but r²SCAN+rVV10 would make the whole slab a magnet. So that method ran without spin, and its energy includes rev-vdW-DF2's change with spin, of -0.05 eV.", "CoCl* had the program's warning on its electronic state: unconfirmed state.", "CoCl* on the clean face has a moment, but r²SCAN+rVV10 would make the whole slab a magnet. So that method ran without spin, and its energy includes rev-vdW-DF2's change with spin, of -0.49 eV.", "CoCl* on the clean face had the program's warning on its electronic state: lower energy magnetic state."]}, "run_times": ["a search for a fragment's layers with the learned potential PET-MAD (134 atoms): 3,899 s on 16 vCPUs (AMD EPYC).", "anneals by molecular dynamics, and relaxations with a learned potential, and not DFT (99 atoms): 105 s on one shared H100.", "relaxations with a learned potential, and not DFT, 2 runs (99 to 101 atoms): 2 s each on one shared H100.", "rev-vdW-DF2 relaxation of a slab in our DFT code, 8 runs (99 to 101 atoms): 58 to 644 s each on 16 vCPUs (AMD EPYC, Intel Xeon).", "rev-vdW-DF2 single point on a slab in our DFT code, with a search for lower electronic states, 4 runs (99 to 101 atoms): 21 to 1,463 s each on 16 vCPUs (AMD EPYC, Intel Xeon).", "a search for a fragment's poses with the learned potential PET-MAD (66 atoms): 96 s on 16 vCPUs (AMD EPYC).", "a search for a fragment's poses among spectators with the learned potential PET-MAD (101 atoms): 724 s on 16 vCPUs (Intel Xeon).", "r²SCAN+rVV10 single point on a slab in our DFT code, with a search for lower electronic states, 2 runs (99 to 101 atoms): 80 to 192 s each on 16 vCPUs (AMD EPYC).", "optB88-vdW single point on a slab in our DFT code, with a search for lower electronic states (99 atoms): 58 s on 16 vCPUs (Intel Xeon).", "RPBE single point on a slab in our DFT code, with a search for lower electronic states (99 atoms): 42 s on 16 vCPUs (Intel Xeon).", "rev-vdW-DF2 single point on a slab in our DFT code, with a search for lower electronic states (101 atoms): 259 s on 32 vCPUs (AMD EPYC).", "rev-vdW-DF2 force constants of an adsorbate by finite differences in our DFT code (101 atoms): 338 s on 16 vCPUs (Intel Xeon).", "optB88-vdW single point on a slab in our DFT code, with a search for lower electronic states (101 atoms): 522 s on 32 vCPUs (Intel Xeon).", "RPBE single point on a slab in our DFT code, with a search for lower electronic states (101 atoms): 205 s on 32 vCPUs (AMD EPYC)."]}